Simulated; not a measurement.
{"formula": "Hf2ZrNi4Bi4", "space_group": "I-42m", "property": "electric field gradients and quadrupole couplings", "method": {"name": "r²SCAN", "program": "our DFT code", "known_error": "In our tests on 74 crystals, 83 quadrupole couplings of various elements lay typically 10% from the measured ones, and within 25% four times in five, though small ones can be far off."}, "notes": ["The gradients are for atoms at rest. Vzz is the tensor's principal value of largest size. A coupling is the size of eQVzz/h, for the isotope's tabulated quadrupole moment Q (Stone, IAEA, INDC(NDS)-0833, 2021, and for Bi arXiv:2503.19488). A site's number counts its element's sites in the structure's order. The gradients are calculated with harder PAW data than usual, which can change the gradients at elements other than Bi by about a tenth.", "Spin–orbit coupling is left out, which can move the gradients at and beside Hf and Bi. In our tests it moved some heavy elements' by next to nothing, and Bi's in Bi₂Se₃ by over half.", "The gradient at Ni is less sure than the known error says. In our repeats of gradients over 0.3 × 10²¹ V/m² that passed our other checks, our DFT code's and VASP's sizes differed by over a quarter at 17 of 48 sites of Ni and 12 of 44 of Ir, against 4% of all others."], "caution": "The crystal's structure or ground state is in some doubt; see the notes after the results.", "structure": {"cell": {"a": 6.191, "c": 12.17}, "sites": [["Hf", "4d", 0, 0.5, 0.25], ["Zr", "2a", 0, 0, 0], ["Ni", "8i", 0.2347, 0.2347, 0.1311], ["Bi", "4c", 0, 0.5, 0], ["Bi", "4e", 0, 0, 0.2686]], "relaxed_in": "r²SCAN", "starting_structure": "a calculated one from the Open Quantum Materials Database"}, "values": {"sites": {"Hf": {"Vzz_1e21_V_per_m2": -0.92, "asymmetry": 0.0, "isotope": "177Hf", "quadrupole_coupling_size_MHz": 74.9, "highest_NQR_line_MHz": 16.1}, "Zr": {"Vzz_1e21_V_per_m2": -1.45, "asymmetry": 0.0, "isotope": "91Zr", "quadrupole_coupling_size_MHz": 6.16, "highest_NQR_line_MHz": 1.85}, "Ni": {"Vzz_1e21_V_per_m2": -3.12, "asymmetry": 0.15, "isotope": "61Ni", "quadrupole_coupling_size_MHz": 12.2, "highest_NQR_line_MHz": 6.13}, "Bi1": {"Vzz_1e21_V_per_m2": 19.2, "asymmetry": 0.17, "Vzz_axis": "at right angles to c", "isotope": "209Bi", "quadrupole_coupling_size_MHz": 195, "highest_NQR_line_MHz": 32.5}, "Bi2": {"Vzz_1e21_V_per_m2": -20.8, "asymmetry": 0.21, "Vzz_axis": "at right angles to c", "isotope": "209Bi", "quadrupole_coupling_size_MHz": 212, "highest_NQR_line_MHz": 35.2}}}, "ground_state": {"method": "r²SCAN", "program": "our DFT code", "energy_above_hull_meV_per_atom": 0, "magnetic_order": "none"}, "notes_on_the_results": {"notes": ["By Löwdin's projections, Bi1's p orbital along the axis of Vzz holds 1.23 electrons, and the two across it 1.27 each on average; Bi2's p orbital along the axis of Vzz holds 1.28 electrons, and the two across it 1.20 each on average. These counts move charge from anions to cations, so they compare only between sites with like neighbours, and to about 0.03 electron. In our tests an imbalance of under 0.2 electron followed the gradient poorly.", "The remaining notes are on the crystal's structure and ground state.", "Spin–orbit coupling narrows the gap in r²SCAN little, if at all. In our tests on such compounds of Pb, Bi or Po, that gap was typically 20 to 30% narrower than HSE06's, which may itself be too wide."]}, "run_times": {"this_property": ["Our DFT code, r²SCAN single point with electric field gradients (11 atoms, 200 k-points, 800 eV cutoff): 73 s on 4 vCPUs (AMD EPYC).", "Our DFT code, r²SCAN single point (11 atoms, 200 k-points): 36 s on 4 vCPUs (AMD EPYC).", "Together these used 7.3 vCPU-minutes."]}}